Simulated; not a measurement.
{"formula": "Hf3Mn2Co", "space_group": "Pmmm", "property": "electric field gradients and quadrupole couplings", "method": {"name": "r²SCAN", "program": "dft", "known_error": "In our tests on 74 crystals, none a known magnet or with a U, 83 quadrupole couplings lay typically 10% from the measured ones, but small ones can be far off, and in four salts with nearly degenerate d orbitals Fe's Mössbauer splittings were mostly 1.6 to 3 times too large."}, "notes": ["The gradients are for atoms at rest. Vzz is the tensor's principal value of largest size. A coupling is the size of eQVzz/h, for the isotope's tabulated quadrupole moment Q (Stone, IAEA, INDC(NDS)-0833, 2021). A site's number counts its element's sites in the structure's order.", "Spin–orbit coupling is left out, which can move the gradients at and beside Hf. In our tests it moved some heavy elements' by next to nothing, and Bi's in Bi₂Se₃ by over half.", "The gradients are those of the magnetic state, whose order, uneven filling of the orbitals or slight distortion can give a site a gradient or an asymmetry that the structure's symmetry forbids. Where it makes a site's atoms differ, the largest is given. An NQR line leaves out the hyperfine field of that order, which would split it.", "The remaining notes are on the crystal's structure and ground state.", "r²SCAN puts the magnetic metals Cr, Fe and Co too low in energy beside many of their compounds, so one that has been made can seem unstable, most of all where that element is among its competing phases.", "r²SCAN can give a metal moments that are too large, or that the real one lacks, and can choose the wrong order."], "caution": "Some of these results are doubtful; see the notes after them.", "values": {"sites": {"Hf1": {"Vzz_1e21_V_per_m2": -4.31, "asymmetry": 0.99, "isotope": "177Hf", "quadrupole_coupling_size_MHz": 352, "highest_NQR_line_MHz": 67.5}, "Hf2": {"Vzz_1e21_V_per_m2": 4.62, "asymmetry": 0.41, "isotope": "177Hf", "quadrupole_coupling_size_MHz": 377, "highest_NQR_line_MHz": 79.3}, "Mn1": {"Vzz_1e21_V_per_m2": -1.51, "asymmetry": 0.47, "isotope": "55Mn", "quadrupole_coupling_size_MHz": 12.0, "highest_NQR_line_MHz": 3.47}, "Mn2": {"Vzz_1e21_V_per_m2": -1.49, "asymmetry": 0.69, "isotope": "55Mn", "quadrupole_coupling_size_MHz": 11.9, "highest_NQR_line_MHz": 3.32}, "Co1": {"Vzz_1e21_V_per_m2": -2.98, "asymmetry": 0.97, "isotope": "59Co", "quadrupole_coupling_size_MHz": 30.3, "highest_NQR_line_MHz": 5.82}, "Co2": {"Vzz_1e21_V_per_m2": 0.44, "asymmetry": 0.01, "Vzz_axis": "along b", "isotope": "59Co", "quadrupole_coupling_size_MHz": 4.42, "highest_NQR_line_MHz": 0.948}}}, "structure": {"cell": {"a": 3.186, "b": 6.399, "c": 9.528}, "sites": [["Hf", "2m", 0, 0.2321, 0], ["Hf", "4u", 0, 0.2459, 0.3331], ["Mn", "2s", 0.5, 0, 0.1731], ["Mn", "2t", 0.5, 0.5, 0.1531], ["Co", "1d", 0.5, 0, 0.5], ["Co", "1h", 0.5, 0.5, 0.5]], "relaxed_in": "r²SCAN", "starting_structure": "a calculated one from the Alexandria database"}, "ground_state": {"method": "r²SCAN", "program": "dft", "energy_above_hull_meV_per_atom": 96, "magnetic_order": "ferrimagnetic"}, "notes_on_the_results": {"notes": ["By Löwdin's projections, Co1's d orbitals hold 7.79 electrons, and dxy + dx²−y² − (dxz + dyz)/2 − dz² is 0.00, with z along the axis of Vzz; Co2's d orbitals hold 7.81 electrons, and dxy + dx²−y² − (dxz + dyz)/2 − dz² is 0.00, with z along the axis of Vzz. These counts move charge from anions to cations, so they compare only between sites with like neighbours, and to about 0.03 electron. A positive imbalance makes Vzz more positive, but uneven p orbitals, which aren't counted, often outweigh it.", "At Hf1, Hf2, Mn1 and Mn2, a coarser mesh of k-points may change the gradient by up to a quarter, or by 0.04 × 10²¹ V/m² where it is small.", "Where the asymmetry is near 1, Vzz's sign and axis say little.", "The remaining notes are on the crystal's structure and ground state.", "The crystal's relaxation began in space group P4/mmm with 6 atoms in the primitive cell, and didn't keep that symmetry."]}, "run_times": {"this_property": ["r²SCAN single point with electric field gradients, 2 runs (12 atoms, spin-polarised): 78 s (480 k-points) and 2.5 min (980 k-points) on 16 vCPUs (AMD EPYC).", "r²SCAN single point (12 atoms, 480 k-points, spin-polarised): 87 s on 16 vCPUs (AMD EPYC).", "Together these used 85 vCPU-minutes."]}}